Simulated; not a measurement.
{"formula": "KPb2Cl5", "space_group": "P2_1/c", "property": "the electronic and static permittivities, Born charges and optical vibrations at Γ", "method": {"name": "the dielectric response, starting from the crystal as relaxed in r²SCAN+D3", "program": "our DFT code", "run_in": "r²SCAN+D3", "as_run": ["Our DFT code calculated the response to a field and the vibrations at Γ by perturbation theory in r²SCAN+D3, for the relaxed crystal."], "by_quantity": ["birefringence: r²SCAN+D3, of the electrons alone, at long wavelengths; in size", "refractive index: r²SCAN+D3, of the electrons alone, at long wavelengths"], "in_general": "Perturbation theory gives the electronic permittivity and, except in most magnets, the Born charges. Where it can't take the ground state's functional, another stands in. Harmonic vibrations give the ions' part. Against measurements, r²SCAN's electronic permittivity was typically 5% off (HSE06's 2%), at worst 31% high or 66% low, and the top frequency 3%. Across 120 crystals, r²SCAN's static permittivity was typically 4% off below 20, and 21% above. Our DFT code gives the electrons' response and force constants. A repeat uses VASP. Our own scripts take slopes where runs give only forces or Berry phases, impose symmetry and sum rules, find the modes, and apply Gonze and Lee's formulas."}, "notes": ["Our DFT code calculated the response to a field and the vibrations at Γ by perturbation theory in r²SCAN+D3, for the relaxed crystal."], "values": {"electronic_permittivity": 3.91, "static_permittivity": 20.5, "refractive_index": 1.978, "birefringence": 0.04, "lowest_optical_vibration_at_Γ_in_cm⁻¹": 30, "highest_vibration_at_Γ_without_the_longitudinal_shift_in_cm⁻¹": 220, "highest_vibration_at_Γ_with_the_longitudinal_shift_in_cm⁻¹": 231}, "structure": {"cell": {"a": 8.814, "b": 7.899, "c": 12.452, "beta": 89.99}, "sites": [["K", "4e", 0.0091, 0.0501, 0.3299], ["Pb", "4e", 0.2447, 0.5681, 0.4935], ["Pb", "4e", 0.5077, 0.0092, 0.3248], ["Cl", "4e", 0.0418, 0.1779, 0.0844], ["Cl", "4e", 0.264, 0.6892, 0.7215], ["Cl", "4e", 0.2695, 0.1555, 0.8116], ["Cl", "4e", 0.2754, 0.5392, 0.9986], ["Cl", "4e", 0.4573, 0.1662, 0.0985]], "relaxed_in": "r²SCAN+D3", "starting_structure": "a measured one from the Crystallography Open Database"}, "notes_on_the_results": {"notes": ["Electronic permittivity ε∞, with the ions held: 3.90 along b, and from 3.84 to 4.00 in the plane of a and c, with a mean of 3.91. Well below the gap and above the vibrations, the mean gives a refractive index of 1.978, and the birefringence is 0.040.", "Born charges in e, as means over directions, with their range over an element's sites: K +1.33, Pb +3.32 to +3.43, Cl −1.79 to −1.53.", "Static permittivity, with the ions free and the cell held: 22.1 along b, and from 15.1 to 24.2 in the plane of a and c, with a mean of 20.5. Of the 16.5 that the ions add to the mean, 2.43 comes from the vibration at 80 cm⁻¹ (kinetic energy 62% Cl and 30% K), 2.11 from that at 46 cm⁻¹ (51% Pb, 31% Cl and 18% K) and 1.75 from that at 117 cm⁻¹ (78% Cl and 12% Pb). The lowest vibration that adds 0.1 or more is at 37 cm⁻¹ (95% Pb), and adds 0.21. The polar vibrations' mean frequency, weighted by what each adds and taken over inverse squares, is 70 cm⁻¹.", "Optical vibrations at Γ, without the longitudinal shift, run from 30 to 220 cm⁻¹, and number 93. The lowest one's kinetic energy is 94% Pb, and the highest one's 99% Cl. With the field that a long polar wave brings, the highest frequency in any direction is 231 cm⁻¹, and that vibration's kinetic energy is 88% Cl."]}, "run_times": {"this_calculation": ["Our DFT code, r²SCAN+D3 DFPT Γ-point phonons, permittivity and Born charges with their ground state (32 atoms, 18 k-points, 96-point k-mesh for the field's response in a reduced basis): 73 min on 16 vCPUs (Intel Xeon)."]}}